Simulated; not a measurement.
{"formula": "PI3", "space_group": "P-31m", "property": "refractive index and optical absorption", "method": {"name": "r²SCAN+rVV10 by independent particles, moved to HSE06's gap, without excitons, local fields, phonons or spin–orbit coupling", "program": "dft", "known_error": "In our tests on 54 crystals with direct gaps over 1.2 eV, it missed the refractive index measured below the gap by 3% on average, while Abbe numbers were about a quarter too high, and absorption near the edge was often only half the measured."}, "notes": ["Local fields would lower the index and the absorption most for light polarised perpendicular to its layers. In our tests on four layered semiconductors, that index less the one within the layers was 0.2 to 0.6 too high, so a large birefringence may be half the real one, and a small one many times too small or of the wrong sign.", "The onsets share the error of HSE06's gap. In our tests on 150 semiconductors to which it gave 1 to 4 eV, HSE06 missed the measured gap by 0.3 eV on average, and was up to about 1 eV too narrow in ionic ones.", "Coordinates of k are in the reciprocal axes of the conventional cell.", "The remaining notes are on the crystal's structure and ground state.", "The gap of a halide in r²SCAN+rVV10 is typically 25 to 35% too narrow, by our tests.", "With spin–orbit coupling a gap in r²SCAN+rVV10 is usually too narrow, so it needn't be nearer the real one than the gap without."], "caution": "Some of these results are doubtful; see the notes after them.", "structure": {"cell": {"a": 6.931, "c": 6.782}, "sites": [["P", "2c", "1/3", "2/3", 0], ["I", "6k", 0.3463, 0, 0.2379]], "relaxed_in": "r²SCAN+rVV10", "starting_structure": "a guess, made by putting other elements into another crystal's structure, and relaxing or resizing it with learned potentials"}, "values": {"refractive_index_at_long_wavelengths": 3.12, "electronic_permittivity": 9.71, "refractive_index_at_589_nm": 3.94, "refractive_index_at_589_nm_by_polarisation": {"across c": 4.13, "along c": 3.52}, "birefringence_at_long_wavelengths": 0.256, "birefringence_at_589_nm": 0.617, "abbe_number": null, "onset_of_direct_absorption_at_1_per_μm_eV": 2.33, "onset_above_band_gap_eV": 0.06, "onset_of_direct_absorption_at_10_per_μm_eV": 2.37, "direct_absorption_at_589_nm_per_μm": 0, "efficiency_of_an_ideal_solar_cell_0.5_μm_thick_by_direct_absorption_percent": 15.4}, "ground_state": {"method": "r²SCAN+rVV10", "program": "dft", "energy_above_hull_meV_per_atom": 52, "magnetic_order": "none"}, "notes_on_the_results": {"notes": ["Every transition is moved up by 0.43 eV, which makes the least direct gap 2.33 eV, as in HSE06. The band gap in HSE06 is 2.27 eV, and without phonons nothing is absorbed between the two.", "The transition across r²SCAN+rVV10's least direct gap, at a point near k = (0.16, 0, 0.5), is allowed: its Kane energy 2|p|²/m is 1.47 eV, as a mean over polarisations (1.9 across c and 0.64 along c).", "Up to 9 eV, the mean ε₂, smoothed by 0.1 eV, has a peak of 18 at 4.0 eV.", "The mean index rises by 1.2781 from 656 to 486 nm, for an Abbe number of 2.3, which doesn't count, since the crystal absorbs at or near those wavelengths.", "Sunlight (AM1.5G) offers 9.5 mA/cm² above the band gap of 2.27 eV, of which a film 500 nm thick on a mirror, with no reflection at its front, absorbs 8.5 by direct transitions. With only the radiative loss of a perfect absorber with that gap, a film's efficiency would be 15.4%.", "Spin–orbit coupling, which is left out, narrows the least direct gap by 0.24 eV, and may move the onsets by as much. The absorption at 589 nm could then be much stronger.", "The remaining notes are on the crystal's structure and ground state.", "Another structure of this formula, one built by analogy with a form of AsI₃, in space group R-3, made of separate PI₃ molecules, lies 51 meV per atom below the crystal.", "Another structure of this formula, one from the Materials Project in space group P6_3, made of separate PI₃ molecules, lies 40 meV per atom below the crystal."]}, "run_times": {"this_property": ["HSE06 single point with band energies (8 atoms, 4×4×4 k-mesh, bands at 3 k-points): 37 s on 16 vCPUs (Intel Xeon).", "r²SCAN+rVV10 single point with independent-particle optics (8 atoms, 4×4×4 k-mesh, 105 bands, k·p interpolation between the k-points): 54 s on 4 vCPUs (Intel Xeon).", "r²SCAN+rVV10 single point with independent-particle optics (8 atoms, 4×4×4 k-mesh, 1 k-point for the optics, 17 empty bands): 26 s on 4 vCPUs (Intel Xeon).", "Together these used 15 vCPU-minutes."]}}